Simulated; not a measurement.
{"formula": "CrTiMoO6", "space_group": "P4_2nm", "property": "surface energy and band edges", "of": {"face": "(2 1 0)", "terminations": ["3 O, with CrTiMo at 1.21 Å beneath it as cut", "3 O, with 3 O at 0.21 Å, CrTiMo at 0.40 Å and 3 O at 0.81 Å beneath it as cut"]}, "method": {"name": "r²SCAN+U (U = 1 eV on Cr, 1.4 eV on Ti and 2.7 eV on Mo) on a slab", "program": "dft", "known_error": "Magnets with a gap are untested, and on ten faces of other crystals ionisation energies were on average 0.8 eV too low in r²SCAN and 0.4 eV off in HSE06, and up to 1.7 and 1.1 too low. No slab in those tests had a U."}, "notes": ["The slab was started in the crystal's magnetic order, and no other was tried at the face.", "The band edges are the crystal's own, and leave out the face's states in the gap, which either side may hold.", "The moments are sizes, for each element's outermost atoms, however deep those lie. Each is within a sphere whose radius is about 0.4 of its atom's shortest bond, so a change in that bond at the face changes the value by that alone.", "The cut isn't flat, but goes round some atoms.", "The cut breaks 4.3 Cr–O (1.96 Å), 4.3 Mo–O (1.93 Å) and 4.3 Ti–O (1.96 Å) bonds per nm², for the two new faces together.", "The slab's two sides differ, so its energy and stress are their means, and any pair of numbers is in the order of the terminations.", "The slab is bare and stoichiometric. A learned potential (PET-OMat) chose its cut and starting positions, from which r²SCAN+U relaxed it, with its middle held. A reconstruction may have been missed.", "The remaining notes are on the crystal's structure and ground state.", "The gap in r²SCAN+U may be too narrow, but a U on Mo or W can also open a gap in a crystal that is really a metal.", "r²SCAN+U can choose the wrong magnetic order, or give one to a crystal that really has none."], "caution": "Some of these results are doubtful; see the notes after them.", "structure": {"cell": {"a": 4.568, "c": 9.087}, "sites": [["Cr", "2a", 0, 0, 0], ["Ti", "2a", 0, 0, 0.3379], ["Mo", "2a", 0, 0, 0.667], ["O", "4c", 0.1961, 0.1961, 0.4954], ["O", "4c", 0.1963, 0.1963, 0.8331], ["O", "4c", 0.2014, 0.2014, 0.1662]], "relaxed_in": "r²SCAN+U (U = 1 eV on Cr, 1.4 eV on Ti and 2.7 eV on Mo)", "starting_structure": "a calculated one from the Alexandria database", "slab": {"atoms": 144, "thickness_A": 16.3, "surface_cell": {"a": 9.09, "b": 10.21, "gamma": 90.0}}}, "values": {"mean_surface_energy_J_per_m2": 1.18, "ionisation_energy_eV": [6.68, 6.64], "electron_affinity_eV": [5.55, 5.51], "filled_surface_states_above_valence_top_eV": 0.45, "mean_tensile_surface_stress_averaged_over_directions_N_per_m": 1.0, "outer_atoms_move_out_from_slab_middle_A": [{"O": {"least": -0.12, "greatest": 0.04}}, {"O": {"least": 0.1, "greatest": 0.34}}], "moment_within_spheres_of_topmost_atoms_μB": [{"Cr": 2.38, "Mo": 0.48}, {"Cr": 2.35, "Mo": 0.47}], "their_moment_within_spheres_in_the_crystal_μB": [{"Cr": 2.41, "Mo": 0.63}, {"Cr": 2.41, "Mo": 0.63}]}, "ground_state": {"method": "r²SCAN+U", "program": "dft", "energy_above_hull_meV_per_atom": 10, "magnetic_order": "ferromagnetic"}, "notes_on_the_results": {"notes": ["Those differ slightly, which adds to the error of any difference between the runs, and can by itself fail a check.", "A calculation of the band edges in HSE06 failed, since the slab's spins changed in one of its runs.", "In the slab's middle, the orbitals that have a U started from the crystal's own filling. Near its faces they went on from a thinner slab's, which had started from that too. The free atoms were slightly shaken. Some or all of the outer Mo ions ended in another filling than the crystal's. The outer ions' other fillings weren't searched, and one may lie lower."]}, "run_times": {"this_property": ["The learned potential PET-OMat, first guess at the structure, which DFT may not use (18 atoms): 10 s on 4 vCPUs (Intel Xeon).", "The learned potential PET-OMat, screening and relaxations of candidate slabs, 4 runs: from 53 s (at most 96 atoms, 1 face) to 3.6 min (at most 96 atoms, 11 faces) on 16 vCPUs (Intel Xeon), summing to 9.1 min.", "r²SCAN+U relaxation in a fixed cell (72 atoms, 6 k-points, spin-polarised, cell with vacuum, 13 steps): 34 min on 16 vCPUs (AMD EPYC).", "r²SCAN+U single point, 5 runs (18 atoms, spin-polarised): from 27 s (72 k-points) to 87 s (220 k-points) on 4 vCPUs (Intel Xeon), summing to 4.3 min.", "r²SCAN+U single point, 11 runs (spin-polarised): from 22 s (54 atoms, 8 k-points, cell with vacuum) to 20 min (144 atoms, 6 k-points, cell with vacuum) on 16 vCPUs (AMD EPYC), summing to 42 min.", "r²SCAN+U relaxation in a fixed cell, 11 runs (spin-polarised): from 19 s (18 atoms, 90 k-points, 6 steps) to 14 min (144 atoms, 9 k-points, cell with vacuum, 9 steps) on 16 vCPUs, summing to 40 min.", "r²SCAN+U single point with band energies, 3 runs (spin-polarised, cell with vacuum): from 6.5 min (90 atoms, 28 k-points, bands at 22 k-points) to 9.1 min (144 atoms, 12 k-points, bands at 14 k-points) on 16 vCPUs (AMD EPYC), summing to 23 min.", "r²SCAN+U single point with band energies (18 atoms, 75 k-points, bands at 1 k-point, spin-polarised): 23 s on 4 vCPUs (Intel Xeon).", "HSE06 single point with band energies, 2 runs (18 atoms, 75 k-points, bands at 6 k-points, spin-polarised): 63 to 69 s each on 16 vCPUs (AMD EPYC).", "PBEsol+U single point, 2 runs (18 atoms, 18 k-points, spin-polarised): 11 s each on 4 vCPUs (AMD EPYC).", "PBEsol+U search for the lowest filling of the orbitals (18 atoms, 18 k-points, spin-polarised, light settings): 39 s on 4 vCPUs (AMD EPYC).", "HSE06 single point, with its SCF unconverged (72 atoms, 6 k-points, spin-polarised, cell with vacuum): 15 min on 16 vCPUs (AMD EPYC).", "HSE06 single point, unfinished (72 atoms, 6 k-points, spin-polarised, cell with vacuum): 6.7 h on 16 vCPUs (AMD EPYC).", "HSE06 single point (54 atoms, 8 k-points, spin-polarised, cell with vacuum): 55 min on 16 vCPUs (AMD EPYC).", "HSE06 single point (90 atoms, 4 k-points, spin-polarised, cell with vacuum): 1.9 h on 32 vCPUs (AMD EPYC).", "Together these used 227 vCPU-hours.", "These runs were for 3 cuts of its faces together."]}}